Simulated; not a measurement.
{"formula": "TaNbPt2Ga2", "space_group": "Pm", "property": "electric field gradients and quadrupole couplings", "method": {"name": "r²SCAN", "program": "dft", "known_error": "In our tests on 74 crystals, 83 quadrupole couplings of various elements lay typically 10% from the measured ones, and within 25% four times in five, though small ones can be far off."}, "notes": ["The gradients are for atoms at rest. Vzz is the tensor's principal value of largest size. A coupling is the size of eQVzz/h, for the isotope's tabulated quadrupole moment Q (Stone, IAEA, INDC(NDS)-0833, 2021). A site's number counts its element's sites in the structure's order.", "Spin–orbit coupling is left out, which can move the gradients at and beside Ta and Pt. In our tests it moved some heavy elements' by next to nothing, and Bi's in Bi₂Se₃ by over half.", "The remaining notes are on the crystal's structure and ground state.", "In an intermetallic compound, boride, carbide or silicide of a transition metal, the gap in r²SCAN can be too wide as well as too narrow.", "With spin–orbit coupling a gap in r²SCAN is usually too narrow, so it needn't be nearer the real one than the gap without."], "caution": "Some of these results are doubtful; see the notes after them.", "values": {"sites": {"Ta1": {"Vzz_1e21_V_per_m2": 0.23, "asymmetry": 0.28, "isotope": "181Ta", "quadrupole_coupling_size_MHz": 17.6, "highest_NQR_line_MHz": 3.74}, "Ta2": {"Vzz_1e21_V_per_m2": -0.24, "asymmetry": 0.76, "isotope": "181Ta", "quadrupole_coupling_size_MHz": 18.1, "highest_NQR_line_MHz": 3.63}, "Ta3": {"Vzz_1e21_V_per_m2": 0.24, "asymmetry": 0.28, "isotope": "181Ta", "quadrupole_coupling_size_MHz": 18.1, "highest_NQR_line_MHz": 3.85}, "Ta4": {"Vzz_1e21_V_per_m2": 0.24, "asymmetry": 0.21, "isotope": "181Ta", "quadrupole_coupling_size_MHz": 18.4, "highest_NQR_line_MHz": 3.93}, "Nb1": {"Vzz_1e21_V_per_m2": 0.07, "asymmetry": 0.54, "isotope": "93Nb", "quadrupole_coupling_size_MHz": 0.544, "highest_NQR_line_MHz": 0.088}, "Nb2": {"Vzz_1e21_V_per_m2": -0.063, "asymmetry": 0.78, "isotope": "93Nb", "quadrupole_coupling_size_MHz": 0.485, "highest_NQR_line_MHz": 0.077}, "Nb3": {"Vzz_1e21_V_per_m2": -0.074, "asymmetry": 0.06, "isotope": "93Nb", "quadrupole_coupling_size_MHz": 0.572, "highest_NQR_line_MHz": 0.095}, "Nb4": {"Vzz_1e21_V_per_m2": -0.067, "asymmetry": 0.69, "isotope": "93Nb", "quadrupole_coupling_size_MHz": 0.522, "highest_NQR_line_MHz": 0.084}, "Pt1": {"Vzz_1e21_V_per_m2": null}, "Pt2": {"Vzz_1e21_V_per_m2": null}, "Pt3": {"Vzz_1e21_V_per_m2": null}, "Pt4": {"Vzz_1e21_V_per_m2": null}, "Pt5": {"Vzz_1e21_V_per_m2": null}, "Pt6": {"Vzz_1e21_V_per_m2": null}, "Pt7": {"Vzz_1e21_V_per_m2": null}, "Pt8": {"Vzz_1e21_V_per_m2": null}, "Ga1": {"Vzz_1e21_V_per_m2": 0.168, "asymmetry": 0.02, "Vzz_axis": "at 53° to its shortest bond (to Pt)", "isotope": "69Ga", "quadrupole_coupling_size_MHz": 0.697, "highest_NQR_line_MHz": 0.348}, "Ga2": {"Vzz_1e21_V_per_m2": 0.27, "asymmetry": 0.53, "Vzz_axis": "at 61° to its shortest bond (to Pt)", "isotope": "69Ga", "quadrupole_coupling_size_MHz": 1.1, "highest_NQR_line_MHz": 0.577}, "Ga3": {"Vzz_1e21_V_per_m2": -0.21, "asymmetry": 0.16, "Vzz_axis": "along b", "isotope": "69Ga", "quadrupole_coupling_size_MHz": 0.888, "highest_NQR_line_MHz": 0.446}, "Ga4": {"Vzz_1e21_V_per_m2": -0.3, "asymmetry": 0.22, "Vzz_axis": "towards a neighbouring Pt", "isotope": "69Ga", "quadrupole_coupling_size_MHz": 1.25, "highest_NQR_line_MHz": 0.629}, "Ga5": {"Vzz_1e21_V_per_m2": 0.2, "asymmetry": 0.05, "Vzz_axis": "along a", "isotope": "69Ga", "quadrupole_coupling_size_MHz": 0.845, "highest_NQR_line_MHz": 0.422}, "Ga6": {"Vzz_1e21_V_per_m2": -0.27, "asymmetry": 0.58, "Vzz_axis": "at 21° to its shortest bond (to Pt)", "isotope": "69Ga", "quadrupole_coupling_size_MHz": 1.14, "highest_NQR_line_MHz": 0.6}, "Ga7": {"Vzz_1e21_V_per_m2": -0.159, "asymmetry": 0.03, "Vzz_axis": "at 53° to its shortest bond (to Pt)", "isotope": "69Ga", "quadrupole_coupling_size_MHz": 0.658, "highest_NQR_line_MHz": 0.329}, "Ga8": {"Vzz_1e21_V_per_m2": -0.29, "asymmetry": 0.21, "Vzz_axis": "towards a neighbouring Pt", "isotope": "69Ga", "quadrupole_coupling_size_MHz": 1.22, "highest_NQR_line_MHz": 0.614}}}, "structure": {"cell": {"a": 8.517, "b": 4.259, "c": 12.776, "beta": 109.47}, "sites": [["Ta", "1a", 0, 0, 0], ["Ta", "1a", 0.2501, 0, 0.5001], ["Ta", "1a", 0.5, 0, 1], ["Ta", "1b", 0.125, 0.5, 0.75], ["Nb", "1a", 0.7499, 0, 0.5], ["Nb", "1b", 0.3751, 0.5, 0.25], ["Nb", "1b", 0.625, 0.5, 0.75], ["Nb", "1b", 0.875, 0.5, 0.25], ["Pt", "1a", 0.1876, 0, 0.875], ["Pt", "1a", 0.4369, 0, 0.3754], ["Pt", "1a", 0.6878, 0, 0.8757], ["Pt", "1a", 0.9385, 0, 0.3754], ["Pt", "1b", 0.0622, 0.5, 0.1241], ["Pt", "1b", 0.3116, 0.5, 0.6248], ["Pt", "1b", 0.562, 0.5, 0.1241], ["Pt", "1b", 0.8136, 0.5, 0.6255], ["Ga", "1a", 0.1248, 0, 0.2497], ["Ga", "1a", 0.375, 0, 0.75], ["Ga", "1a", 0.625, 0, 0.2499], ["Ga", "1a", 0.8752, 0, 0.7503], ["Ga", "1b", 0.2499, 0.5, 0.9997], ["Ga", "1b", 0.5, 0.5, 0.5002], ["Ga", "1b", 0.75, 0.5, 0.9999], ["Ga", "1b", 1.0001, 0.5, 0.5001]], "relaxed_in": "r²SCAN", "starting_structure": "a calculated one from the Open Quantum Materials Database"}, "ground_state": {"method": "r²SCAN", "program": "dft", "energy_above_hull_meV_per_atom": 0, "magnetic_order": "none"}, "notes_on_the_results": {"notes": ["In 10²¹ V/m², Vzz comes out as +0.3 (asymmetry 0.50) at Pt1, −0.76 (asymmetry 0.01) at Pt2, +0.96 (asymmetry 0.57) at Pt3, −0.57 (asymmetry 0.87) at Pt4, −0.67 (asymmetry 0.81) at Pt5, +0.98 (asymmetry 0.36) at Pt6, +0.43 (asymmetry 0.80) at Pt7 and −0.71 (asymmetry 0.24) at Pt8. That isn't given as a value, since it's what is left of large parts that cancel, on which our codes have disagreed.", "By Löwdin's projections, Ga4's p orbital along the axis of Vzz holds 0.88 electrons, and the two across it 0.87 each on average; Ga6's p orbital along the axis of Vzz holds 0.87 electrons, and the two across it 0.87 each on average; Ga8's p orbital along the axis of Vzz holds 0.88 electrons, and the two across it 0.87 each on average. These counts move charge from anions to cations, so they compare only between sites with like neighbours, and to about 0.03 electron. In our tests an imbalance of under 0.2 electron followed the gradient poorly.", "Where the asymmetry is near 1, Vzz's sign and axis say little.", "The remaining notes are on the crystal's structure and ground state.", "The ground state's band edges weren't searched for again with spin–orbit coupling, so its gap with that may be too wide."]}, "run_times": {"this_property": ["r²SCAN single point with electric field gradients (24 atoms, 100 k-points): 49 s on 16 vCPUs (Intel Xeon).", "r²SCAN single point (24 atoms, 100 k-points): 60 s on 16 vCPUs (Intel Xeon).", "Together these used 29 vCPU-minutes."]}}